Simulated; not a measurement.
{"formula": "Sr3CuNb2O9", "space_group": "C2/m", "property": "band gap and magnetic moments under pressure", "method": {"name": "r²SCAN, from cells of slightly less and more volume with the shape and atoms relaxed, at 0 K", "program": "dft", "known_error": "In our tests of r²SCAN on nine mostly stiff crystals without moments, the gap's dE/d ln V was on average 1.0 eV from the measured one and its dE/dP 7 meV per GPa, though a soft crystal's error per GPa can be many times that, and those tests say nothing of a magnet's slopes."}, "notes": ["The remaining notes are on the crystal's structure and ground state.", "r²SCAN can choose the wrong magnetic order, or give one to a crystal that really has none."], "caution": "The crystal's structure or ground state is in some doubt; see the notes after the results.", "values": {"gap_slope_with_pressure_meV_per_GPa": -31.7, "gap_slope_with_log_volume_eV": 4.41, "least_direct_gap_slope_with_log_volume_eV": 4.54, "log_moment_slope_with_log_volume": 0.09, "hydrostatic_bulk_modulus_GPa": 139}, "structure": {"cell": {"a": 10.028, "b": 5.549, "c": 6.986, "beta": 93.66}, "sites": [["Sr", "2a", 0, 0, 0], ["Sr", "4i", 0.3315, 0, 0.6717], ["Cu", "2c", 0, 0, 0.5], ["Nb", "4i", 0.3425, 0, 0.1806], ["O", "2b", 0, 0.5, 0], ["O", "4e", 0.25, 0.25, 0], ["O", "4i", 0.1992, 0, 0.3435], ["O", "8j", 0.0632, 0.2461, 0.6828]], "relaxed_in": "r²SCAN", "starting_structure": "a calculated one from the Materials Project"}, "ground_state": {"method": "r²SCAN", "program": "dft", "energy_above_hull_meV_per_atom": 15, "band_gap_eV": 1.35, "magnetic_order": "antiferromagnetic"}, "notes_on_the_results": {"notes": ["With 2% less and more volume (steps of 0.02 in ln V), and the shape and atoms relaxed, in the same magnetic order, the pressure changes by +2.96 and −2.60 GPa, which is a bulk modulus of 139 GPa. Each 1% of volume changes a by 0.46%, b by 0.22% and c by 0.34%, and the angles too.", "The r²SCAN gap changes by −92 meV when squeezed and by +84 meV when stretched, so dE/d ln V is 4.41 eV and dE/dP is −31.7 meV per GPa.", "The least direct gap changes by −94 meV when squeezed and by +87 meV when stretched, so its dE/d ln V is 4.54 eV and its dE/dP is −32.7 meV per GPa.", "The integral of the spin density's size, which is 0.07 μB per atom, changes by −0.17% when squeezed and by +0.18% when stretched, so d ln m/d ln V is 0.09.", "The remaining notes are on the crystal's structure and ground state.", "Without a U, the gap in r²SCAN of a compound with moments on an open d shell can be several times too narrow."]}, "run_times": {"this_property": ["r²SCAN relaxation in a fixed cell, 9 runs (30 atoms, 112 k-points, spin-polarised): from 1.7 min (4 steps) to 3.1 min (5 steps) on 16 vCPUs (AMD EPYC), summing to 22 min.", "r²SCAN single point with band energies, 3 runs (30 atoms, 112 k-points, bands at 79 k-points, spin-polarised): 74 to 88 s each on 16 vCPUs (AMD EPYC), summing to 4.0 min.", "Together these used 6.8 vCPU-hours."]}}